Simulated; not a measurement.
{"formula": "Ti8C3Sb2N3", "space_group": "P-3m1", "property": "Mössbauer parameters", "of": {"nucleus": "121Sb"}, "method": {"name": "r²SCAN", "program": "dft", "known_error": "In our tests its isomer shifts missed 16 measured ones by 0.5 mm/s on average, and its quadrupole couplings missed 83 measured ones of various elements, three of them Sb's, by 10% in the median."}, "notes": ["The parameters are for atoms at rest. Velocities are for the γ ray of 37.13 keV. The coupling is eQVzz, for the ground level's tabulated quadrupole moment Q of −543 mb (Stone, IAEA, INDC(NDS)-0833, 2021).", "The isomer shift is against InSb, from the density at the nucleus by a straight line that is fitted to the measured shifts of 16 sites. In our tests that line put InSb itself at +0.47 mm/s, and not at zero. How well it ranks similar crystals hasn't been tested.", "Spin–orbit coupling is left out, which can move the gradients at and beside Sb. In our tests it moved some heavy elements' by next to nothing, and Bi's in Bi₂Se₃ by over half."], "structure": {"cell": {"a": 3.118, "c": 23.091}, "sites": [["Ti", "2c", 0, 0, 0.1547], ["Ti", "2c", 0, 0, 0.3503], ["Ti", "2d", "1/3", "2/3", 0.0517], ["Ti", "2d", "1/3", "2/3", 0.4474], ["C", "1a", 0, 0, 0], ["C", "2d", "1/3", "2/3", 0.8908], ["Sb", "2d", "1/3", "2/3", 0.2526], ["N", "1b", 0, 0, 0.5], ["N", "2d", "1/3", "2/3", 0.6038]], "relaxed_in": "r²SCAN", "starting_structure": "a calculated one from the Open Quantum Materials Database"}, "values": {"sites": {"Sb": {"isomer_shift_mm_per_s": -0.16, "quadrupole_coupling_mm_per_s": 10.67, "Vzz_1e21_V_per_m2": -24.3, "asymmetry": 0, "Vzz_axis": "along c"}}}, "ground_state": {"method": "r²SCAN", "program": "dft", "energy_above_hull_meV_per_atom": 92, "magnetic_order": "none"}, "notes_on_the_results": {"notes": ["By Löwdin's projections, Sb's valence shell holds 1.63 s and 3.58 p electrons, of which the p orbital along the axis of Vzz holds 1.39 electrons, and the two across it 1.09 each on average. These counts move charge from anions to cations, so they compare only between sites with like neighbours, and to about 0.03 electron. In our tests such counts followed large changes of a gradient, but not always those of about 10%. In a few test crystals an s electron was worth about −19 mm/s of shift, and a p electron +1."]}, "run_times": {"this_property": ["r²SCAN single point with electric field gradients, 2 runs (16 atoms): 11 s (576 k-points) and 16 s (1,089 k-points) on 16 vCPUs (AMD EPYC).", "r²SCAN single point (16 atoms, 576 k-points): 12 s on 16 vCPUs (AMD EPYC).", "Together these used 10 vCPU-minutes."]}}